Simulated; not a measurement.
{"formula": "Ca2Pt3GaGe4", "space_group": "P-4m2", "property": "orbital make-up of the electronic states", "method": {"name": "r²SCAN, with Löwdin's projections of the states", "program": "our DFT code", "known_error": "In our tests on 61 crystals, our DFT code and VASP agreed within 0.05 eV on a centre and 1 point on a share nine times in ten, but another choice of orbitals often changes a share by 10 to 60% of itself, and typically moves a centre by 0.1 eV, or by 0.3 for an early metal's d and 0.7 for a metal's p."}, "notes": ["Our DFT code projects the states on free atoms' orbitals, made orthogonal by Löwdin's method, and our own script averages over energy, so counts and shares are approximate.", "A shell's centre is the mean energy of the middle 80% of its filled states, over all its element's atoms, and its marks are the means around their 10% and 90% points. Its count includes its share of the bonds, so a formally empty shell has one too.", "Energies are from the Fermi level, and states are counted down to −12 eV, or −17 for Ga 4s, Ga 4p, Ge 4s and Ge 4p. A shell may have gaps between its marks, so its centre is a mean and needn't be a level. Weight in a distant band can pull a mark far out, and the centre too.", "Densities of states are of both spins, and are converged to about 5%, except beside narrow peaks and in dips. Those at the Fermi level are averaged over about 0.1 eV, so beside a steep edge they take in its tail.", "The rest of the states lies in shells that aren't named, such as most elements' outer s, or in no orbital, as between the atoms. Most metals' empty p shells aren't projected on, so their neighbours' counts and shares take in part of that weight.", "The empty d shell of Ca is projected on for the shares, and not for the counts.", "The d shell of Ca is wide enough to take in part of the neighbours' states, so its weight at the Fermi level can be too high.", "These states are calculated without spin–orbit coupling, which would split Pt 5d."], "structure": {"cell": {"a": 4.242, "c": 10.515}, "sites": [["Ca", "2g", 0, 0.5, 0.2509], ["Pt", "1a", 0, 0, 0], ["Pt", "2g", 0, 0.5, 0.6257], ["Ga", "1b", 0.5, 0.5, 0], ["Ge", "1c", 0.5, 0.5, 0.5], ["Ge", "1d", 0, 0, 0.5], ["Ge", "2g", 0, 0.5, 0.859]], "relaxed_in": "r²SCAN", "starting_structure": "a calculated one from the Alexandria database"}, "values": {"filled_shells": {"Pt 5d": {"electrons_per_atom": 9.1, "centre_eV": -3.9, "lower_mark_eV": -5.9, "upper_mark_eV": -1.8}, "Ga 4s": {"electrons_per_atom": 1.1, "centre_eV": -7.04, "lower_mark_eV": -11.1, "upper_mark_eV": -1.7}, "Ga 4p": {"electrons_per_atom": 2.3, "centre_eV": -4.49, "lower_mark_eV": -9.9, "upper_mark_eV": -0.9}, "Ge 4s": {"electrons_per_atom": 1.5, "centre_eV": -9.12, "lower_mark_eV": -11.5, "upper_mark_eV": -2.6}, "Ge 4p": {"electrons_per_atom": 3.0, "centre_eV": -3.79, "lower_mark_eV": -7.3, "upper_mark_eV": -0.6}}, "states_at_the_fermi_level_per_eV_per_atom": 0.39, "mean_states_per_eV_per_atom_in_ranges_from_the_fermi_level": {"−1.5 to 0 eV": 0.44, "−0.3 to 0 eV": 0.38, "0 to 0.3 eV": 0.37, "0 to 1.5 eV": 0.3}, "shares_at_the_fermi_level_percent": {"Ge 4p": 40, "Pt 5d": 22, "Ca 3d": 15, "Ge 4s": 7, "Ga 4p": 5, "Ga 4s": 2, "the rest": 9}, "states_at_the_fermi_level_per_eV_per_atom_of_its_element": {"Ca 3d": 0.29, "Pt 5d": 0.29, "Ga 4s": 0.069, "Ga 4p": 0.18, "Ge 4s": 0.067, "Ge 4p": 0.39}}, "ground_state": {"method": "r²SCAN", "program": "our DFT code", "energy_above_hull_meV_per_atom": 46, "magnetic_order": "none"}, "notes_on_the_results": {"notes": ["Within 1.5 eV of the Fermi level the density of states, per eV and atom and averaged over about 0.1 eV, is highest (0.49) at −0.80 eV. Within 1.5 eV of the Fermi level it is lowest (0.25) at +1.05 eV."]}, "run_times": {"this_property": ["Our DFT code, r²SCAN single point with density of states, 2 runs (10 atoms, 324 k-points, 1,792-point k-mesh for the density of states): 29 to 33 s each on 16 vCPUs (AMD EPYC).", "Of these, the runs added for the analysis of the shells (methods run: r²SCAN) used 7.7 vCPU-minutes.", "Of these, the runs added for the analysis of the Fermi level (methods run: r²SCAN) used 8.8 vCPU-minutes.", "A calculation may also rest on runs that weren't added for it."]}}